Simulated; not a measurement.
{"formula": "Zr2Zn", "space_group": "I4/mmm", "property": "core-level binding energy in X-ray photoemission", "of": {"line": "Zn 2p3/2"}, "method": {"name": "HSE06 without the valence electrons' spin–orbit coupling, with a core electron lifted to the Fermi level on one atom in a supercell of 27 atoms, and the valence electrons relaxed (ΔSCF)", "program": "dft", "known_error": "In our tests without moments, this calculation in HSE06 put 15 measured lines of elements past Ti too low by 0.4 to 2.8 eV, so only differences between one element's crystals should be set against measurements."}, "notes": ["The energies are the calculation's own, with no measured line to set their scale. In the supercell, the DFT code's search for a lower state of the electrons was off. Satellites, vibrations and surfaces are left out."], "structure": {"cell": {"a": 3.289, "c": 11.32}, "sites": [["Zr", "4e", 0, 0, 0.3439], ["Zn", "2a", 0, 0, 0]], "relaxed_in": "r²SCAN", "starting_structure": "a calculated one from the Materials Project"}, "values": {"binding_energy_from_the_fermi_level_eV": 1018.36, "counted_from": "the Fermi level"}, "ground_state": {"method": "r²SCAN", "program": "dft", "energy_above_hull_meV_per_atom": 18, "magnetic_order": "none"}, "notes_on_the_results": {"notes": ["The same calculation in plain r²SCAN gives 1023.75 eV. Part of that difference is the core's own, and alike in all of the element's crystals."]}, "run_times": {"this_property": ["HSE06 single point (3 atoms, 675 k-points): 55 s on 16 vCPUs (AMD EPYC).", "HSE06 ΔSCF core-level binding energy from a ground state and a spin-polarised core-hole run (27 atoms, 75 k-points): 12 min on 32 vCPUs (AMD EPYC).", "r²SCAN single point (3 atoms, 675 k-points): 11 s on 4 vCPUs (Intel Xeon).", "r²SCAN ΔSCF core-level binding energy from a ground state and a spin-polarised core-hole run (27 atoms, 75 k-points): 39 s on 16 vCPUs (AMD EPYC).", "Together these used 6.6 vCPU-hours."]}}